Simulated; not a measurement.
{"material": "amorphous Si₈₄B₁₆ oxynitride with 59% N", "nominal_atomic_percent": {"B": 6.44, "N": 35.23, "O": 24.49, "Si": 33.84}, "how_its_cells_were_made": "The learned potential PET-MAD-S 1.6 cooled 6 melts of about 98 atoms (starting temperature 4000 to 4300 K) at 110 to 120 K/ps, with its pressure corrected to DFT's, to 45% of their starting temperature, and then to 300 K in a few ps. VASP, in r²SCAN+rVV10 without spin, then relaxed each glass's atoms and volume at 0 K. Springs kept the hot anions from pairing. So fast a quench leaves more disorder than a real glass has, and the composition may really crystallise or unmix.", "caution": "Some of these results are doubtful; see the notes after them.", "cell": "Number 2 of 6. One cell's values scatter about the glass's.", "atoms_in_the_cell": {"B": 7, "N": 35, "O": 24, "Si": 33}, "structure": {"method": "A learned potential's quench, last relaxed in r²SCAN+rVV10 by our DFT code.", "cubic_cell_side_angstrom": 10.761, "positions_angstrom": {"B": [[4.53, 9.77, 5.56], [1.8, 5.11, 8.33], [0.62, 4.81, 2.18], [9.64, 6.42, 2.41], [3.85, 2.03, 7.42], [2.33, 6.0, 0.84], [1.58, 1.62, 3.85]], "N": [[0.2, 1.41, 7.69], [7.3, 4.61, 2.5], [9.5, 1.07, 5.19], [2.8, 1.25, 7.99], [3.31, 9.59, 4.82], [10.05, 1.39, 0.32], [10.03, 5.08, 2.51], [1.62, 9.7, 7.06], [4.53, 10.3, 6.92], [10.19, 9.69, 1.54], [7.19, 0.72, 3.74], [4.86, 7.43, 8.77], [8.23, 9.35, 5.04], [1.62, 5.98, 2.13], [0.35, 9.76, 4.54], [5.43, 2.47, 3.02], [1.95, 8.99, 2.62], [8.86, 3.91, 0.19], [7.76, 1.6, 9.46], [3.13, 7.06, 0.23], [10.3, 7.55, 3.0], [5.79, 9.51, 4.87], [1.5, 3.87, 8.17], [2.15, 6.46, 8.09], [8.51, 6.9, 1.59], [1.28, 2.37, 5.08], [3.9, 3.02, 6.36], [6.81, 6.99, 3.79], [1.65, 7.45, 5.01], [3.26, 9.25, 9.19], [0.72, 0.98, 2.83], [6.04, 10.31, 9.16], [0.89, 3.46, 1.71], [9.2, 2.53, 2.64], [5.18, 2.02, 8.03]], "O": [[2.25, 4.89, 10.76], [2.91, 1.52, 3.51], [5.69, 6.39, 1.28], [7.68, 3.04, 4.63], [4.62, 10.6, 2.6], [1.97, 4.97, 5.75], [6.51, 0.71, 1.02], [3.27, 3.94, 3.86], [8.36, 9.96, 10.56], [6.44, 6.76, 6.54], [0.05, 10.07, 9.47], [9.73, 3.44, 6.34], [5.83, 4.74, 4.75], [4.3, 8.02, 2.64], [8.29, 5.41, 5.45], [5.04, 4.93, 7.89], [7.64, 9.1, 2.54], [6.98, 0.61, 6.63], [7.04, 3.64, 6.99], [3.98, 6.74, 6.24], [9.79, 9.81, 6.99], [1.73, 2.25, 10.18], [3.49, 2.95, 1.29], [5.23, 8.77, 0.31]], "Si": [[3.04, 10.3, 7.84], [3.76, 2.75, 2.87], [6.42, 3.71, 3.62], [10.63, 2.05, 1.81], [4.56, 7.54, 1.11], [5.94, 0.83, 2.53], [7.04, 10.6, 5.23], [10.62, 2.07, 6.1], [0.6, 10.04, 2.81], [5.11, 6.48, 7.42], [9.89, 10.47, 0.03], [8.55, 1.72, 3.93], [3.14, 7.47, 9.25], [9.09, 8.47, 2.05], [8.26, 3.91, 5.99], [5.8, 0.47, 7.74], [7.03, 6.27, 2.19], [8.79, 4.04, 1.83], [2.63, 3.55, 5.33], [9.68, 10.08, 5.39], [2.11, 3.35, 0.53], [6.81, 6.04, 5.15], [7.04, 8.64, 4.0], [7.14, 0.3, 10.29], [3.58, 9.4, 3.13], [8.82, 2.41, 10.37], [1.5, 2.24, 8.55], [5.42, 3.5, 7.23], [2.39, 6.45, 6.19], [5.0, 9.02, 9.48], [0.21, 10.42, 7.88], [1.27, 7.41, 3.2], [1.72, 9.16, 5.4]]}}, "density": {"method": "The volume that VASP's r²SCAN+rVV10 gave after the learned potential's quench.", "known_error": "It was 4% from the measured density (root mean square) in 45 oxide glasses and dense films.", "g_per_cm3": 2.5}, "thermal_conductivity": {"method": "Calculated by the harmonic theory of Allen and Feldman, in r²SCAN+rVV10 without spin, by our plane-wave PAW DFT code. That relaxed the cell's atoms again at its volume, to 0.003 eV/Å, and found its force constants by perturbation theory, at 500 eV and Γ. They were interpolated to 4×4×4 wavevectors, with the long-ranged forces of the Born charges. A mode's diffusivity sums its couplings to the others by the heat flux, and we gave that sum's delta function a Gaussian's standard deviation of 1.9 meV, which is four spacings of the lower half of the modes. The modes have Bose–Einstein statistics, and the structure is frozen at every temperature. Anharmonicity, the long free paths of sound waves, any electrons' heat and a film's interfaces are left out.", "known_error": "It usually reads low, and it failed its check on films. For about 55 bulk oxide glasses at room temperature, it gave a median 0.8 of the measured value, and 0.65 to 1.1 for eight in ten. About a quarter of those were measured as diffusivities, which we multiplied by our own heat capacities. For 19 oxide and nitride films the median was 0.8 too, but that range was 0.5 to 1.6, and it predicted the changes between one laboratory's films no better than assuming none. In–Zn and In–Ga–Zn oxides read 0.45 to 0.75, and no oxide of Hf or Zr could be checked. Other temperatures are nearly unchecked, and the cold values can be much lower still, as Si₃N₄'s was at 100 K.", "cautions": ["Some of these results are doubtful; see the notes after them."], "at_300_k_w_per_m_k": 1.02, "along_x_y_and_z_at_300_k_w_per_m_k": [1.05, 1.1, 0.906], "by_temperature_w_per_m_k": {"100 K": 0.392, "150 K": 0.618, "200 K": 0.79, "250 K": 0.92, "300 K": 1.02, "400 K": 1.16, "500 K": 1.24, "600 K": 1.3}, "notes_on_the_results": {"cautions": ["In this cell, halving or doubling the Gaussian changes the value at 100 K by 10%."]}}, "dielectric_response": {"method": "Perturbation theory in r²SCAN+rVV10 by our DFT code, on a shifted 2×2×2 mesh, with the ions' part from the harmonic modes at Γ. One soft mode can dominate that part in a cell.", "known_error": "These weren't themselves checked against measurements. In 356 oxide cells both constants were a median 2% above those of a method in VASP, whose static constant erred by about 25% against measured oxides. That one was 1.6 to 1.8 times too high for five of nine films with much La or Zr, and only 0.4 to 0.6 of the four highest measured constants, those of Nb₂O₅, SrTa₂O₆, LaLuO₃ and a bismuth borate.", "electronic_dielectric_constant": 3.03, "static_dielectric_constant": 5.47, "mean_born_charges_e": {"B": 1.94, "N": -2.16, "O": -1.8, "Si": 3.19}}, "notes_on_the_results": {"caution": ["In this cell, as last relaxed in r²SCAN+rVV10 by our DFT code, boron has only two neighbours within 2 Å at 1 of 7 sites. The learned potential's fast quench often leaves such atoms, which a real glass needn't have. In r²SCAN+rVV10, cells with them typically have a harmonic mode at 1,800 to 2,100 cm⁻¹, which cells without them lack."]}, "run_times": ["r²SCAN+rVV10 relaxation, perturbation theory with a field and Allen–Feldman sums in our DFT code (99 atoms): 383 s on 16 vCPUs (AMD EPYC)."]}